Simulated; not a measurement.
{"formula": "Hg5Te4Se", "space_group": "R3m", "property": "Seebeck coefficient against doping and temperature", "of": {"carriers": "holes"}, "method": {"name": "Boltzmann equation at a constant relaxation time, on r²SCAN's bands with spin–orbit coupling and without rVV10", "program": "The DFT code and BoltzTraP2 26.3.1", "known_error": "In our tests on six undoped semimetals at 300 K, it had the wrong sign in four, and missed the measured coefficients by 9 to 177 μV/K. In later tests with the DFT code on ScAs and WSi₂, whose bands overlap by over 1 eV, it had the right signs, and missed their small coefficients by up to 7 μV/K. In our tests on 18 doped crystals with gaps under 1 eV in r²SCAN, it missed 76 measured coefficients by 24 μV/K in the median, and nine in ten by under 100. Our checks add no k-points between the lines that a note describes, so a value can occasionally be off by several times what they show, above all where many bands cross near an edge, as in a supercell."}, "notes": ["Each mass is that of one parabolic band with as many holes and the same conductivity or Seebeck coefficient. Those are of the holes alone, and count the undoped crystal's own among them.", "The values without an axis are for grains of all orientations side by side.", "While one sign of carrier conducts, the coefficient depends on how the relaxation time changes with energy, and not on its length. The second set of values has scattering in proportion to the density of states, which in doped crystals missed measurements by more, nearly always falling short, and sometimes had the wrong sign. Among undoped semimetals it had the measured sign in CoSi, NbP, NbAs, TaAs and ScAs, but on r²SCAN's bands not in Fe₂VAl.", "Doping only moves the Fermi level in the static crystal's bands, which is crude at 10²¹ per cm³. Phonon drag and polarons are left out, and whether the crystal can be so doped or so heated isn't calculated."], "caution": "Some of these results are doubtful; see the notes after them.", "structure": {"cell": {"a": 4.564, "c": 55.823}, "sites": [["Hg", "3a", 0, 0, 0], ["Hg", "3a", 0, 0, 0.1968], ["Hg", "3a", 0, 0, 0.3942], ["Hg", "3a", 0, 0, 0.5983], ["Hg", "3a", 0, 0, 0.7953], ["Te", "3a", 0, 0, 0.1464], ["Te", "3a", 0, 0, 0.5478], ["Te", "3a", 0, 0, 0.7449], ["Te", "3a", 0, 0, 0.9492], ["Se", "3a", 0, 0, 0.3464]], "relaxed_in": "r²SCAN+rVV10", "starting_structure": "a calculated one from the Alexandria database"}, "values": {"net_doping_per_cm3": [1e+18, 1e+19, 1e+20, 1e+21], "seebeck_coefficient_microvolt_per_K": {"300 K": [13, 89, 76, 24], "600 K": [-19, 18, 125, 51], "900 K": [-17, 1, 121, 79]}, "seebeck_coefficient_with_scattering_by_density_of_states_microvolt_per_K": {"300 K": [8, 13, 9, 2], "600 K": [-60, -47, 16, 9], "900 K": [-81, -76, -18, 19]}, "seebeck_coefficient_by_axis_microvolt_per_K": {"a": {"300 K": [29, 94, 71, 22], "600 K": [-15, 22, 120, 49], "900 K": [-20, -2, 116, 77]}, "c": {"300 K": [-80, 47, 108, 30], "600 K": [-41, -2, 151, 59], "900 K": [-3, 15, 142, 85]}}, "conductivity_over_relaxation_time_1e18_per_ohm_m_s": {"300 K": [0.84, 1.1, 4.4, 31], "600 K": [2.2, 2.2, 4.5, 31], "900 K": [3.8, 3.8, 5.1, 30]}, "conductivity_over_relaxation_time_by_axis_1e18_per_ohm_m_s": {"a": {"300 K": [1.1, 1.5, 5.7, 37], "600 K": [2.7, 2.7, 5.7, 37], "900 K": [4.8, 4.8, 6.3, 36]}, "c": {"300 K": [0.35, 0.35, 1.9, 18], "600 K": [1.1, 1.0, 2.1, 18], "900 K": [1.9, 1.8, 2.5, 18]}}, "undoped_seebeck_coefficient_microvolt_per_K": {"300 K": -1, "600 K": -23, "900 K": -19}, "undoped_seebeck_coefficient_with_scattering_by_density_of_states_microvolt_per_K": {"300 K": 5, "600 K": -61, "900 K": -82}, "undoped_seebeck_coefficient_by_axis_microvolt_per_K": {"a": {"300 K": 15, "600 K": -19, "900 K": -22}, "c": {"300 K": -94, "600 K": -45, "900 K": -5}}, "undoped_conductivity_over_relaxation_time_1e18_per_ohm_m_s": {"300 K": 0.83, "600 K": 2.2, "900 K": 3.8}, "undoped_conductivity_over_relaxation_time_by_axis_1e18_per_ohm_m_s": {"a": {"300 K": 1.1, "600 K": 2.7, "900 K": 4.8}, "c": {"300 K": 0.36, "600 K": 1.1, "900 K": 1.9}}, "undoped_carriers_of_each_sign_per_cm3": {"300 K": 4.9e+18, "600 K": 1.7e+19, "900 K": 3.4e+19}, "fermi_level_below_the_valence_band_top_eV": {"300 K": [0.03, 0.05, 0.17, 0.49], "600 K": [0.02, 0.03, 0.14, 0.48], "900 K": [0.0, 0.01, 0.11, 0.47]}, "conductivity_mass_in_electron_masses": {"300 K": [0.29, 0.34, 0.64, 0.92], "600 K": [0.5, 0.52, 0.66, 0.92], "900 K": [0.64, 0.64, 0.71, 0.94]}, "seebeck_mass_in_electron_masses": {"300 K": [0.27, 0.3, 0.57, 0.79], "600 K": [0.45, 0.46, 0.61, 0.86], "900 K": [0.59, 0.59, 0.67, 0.91]}, "highest_power_factor_over_relaxation_time_1e10_W_per_m_K2_s": {"300 K": 3.3, "600 K": 9.6, "900 K": 19}, "doping_at_that_power_factor_per_cm3": {"300 K": 2e+20, "600 K": 3e+20, "900 K": 1e+21}, "seebeck_coefficient_at_that_power_factor_microvolt_per_K": {"300 K": 64, "600 K": 97, "900 K": 79}, "with_a_coefficient_of_at_least_100_microvolt_per_K": {"highest_power_factor_over_relaxation_time_1e10_W_per_m_K2_s": {"600 K": 9.6, "900 K": 18}, "doping_at_that_power_factor_per_cm3": {"600 K": 3e+20, "900 K": 5e+20}, "seebeck_coefficient_at_that_power_factor_microvolt_per_K": {"600 K": 100, "900 K": 101}}, "overlap_of_these_bands_eV": 0.01}, "ground_state": {"method": "r²SCAN+rVV10", "program": "dft", "energy_above_hull_meV_per_atom": 14, "magnetic_order": "none"}, "notes_on_the_results": {"notes": ["The undoped crystal's own electrons and holes change the coefficient by 10 μV/K or more up to 10¹⁹ per cm³ at 300 K, up to 10²⁰ at 600 K and up to 10²⁰ at 900 K, and the second set's often at heavier doping and lower temperature too. Those values, of which some even have their sign reversed, hang on the overlap, and on giving electrons and holes the same relaxation time. r²SCAN can close a real gap. HSE06 gives these bands no gap.", "The bands have an overlap of 0.01 eV, against a gap or overlap of under 0.05 eV without spin–orbit coupling. A narrow gap or an overlap can change much with the method, and these results with it.", "The sums count the calculated bands' states within 1.2 eV of the band edges, with BoltzTraP2's limit on the Fermi function's argument (fd._FD_XMAX) set to 60. For the second set, our script finds the mean squared velocity at each energy in bins of 0.005 meV, on up to eight randomly shifted k-meshes.", "BoltzTraP2 interpolated the bands from 263 k-points that symmetry leaves distinct, and misses further points near the edges by about 1 meV. The crystal's lattice planes lie up to 18.6 Å apart, so each k-point near a band edge was put on a line of 16 across the zone, at right angles to those planes. As a check, the sums were repeated with lines of half as many, and with a Fourier series that is smoother from one line to the next, and on a coarser mesh of the interpolated bands, each time with other random shifts. That changes the given tables of Seebeck coefficients and conductivities by 5% or less, with a coefficient's size taken as at least 86 μV/K and at most 500.", "If the real crystal has a gap, even HSE06 may leave it too narrow or closed, since the structure was relaxed without one, which can move the bonds that set it.", "The undoped values hang on the overlap, and the coefficient above all on the assumption that electrons and holes have the same relaxation time. At 300 K the two sets disagree even in its sign, so the bands alone don't settle it.", "The highest power factor is sought among the dopings of 10¹⁷ to 10²¹ per cm³ that give the coefficient the carriers' own sign, and leave the Fermi level within 0.5 eV of the overlap. At 900 K it is still rising at one of those limits. At 300, 600 and 900 K its coefficient is under 100 μV/K in size, so the carriers' own conduction of heat would leave a poor thermoelectric.", "The remaining notes are on the crystal's structure and ground state.", "The ground state's bands, in r²SCAN+rVV10, touch or overlap only slightly, and that functional can close a real gap."]}, "run_times": {"this_property": ["r²SCAN single point, 2 runs (10 atoms): 6 s (25 k-points) and 52 s (289 k-points) on 4 vCPUs (AMD EPYC).", "r²SCAN single point with band energies, 2 runs (10 atoms, 169 k-points): 22 s (bands at 88 k-points) and 41 s (bands at 267 k-points) on 16 vCPUs (AMD EPYC).", "r²SCAN single point with band energies (10 atoms, 169 k-points, bands at 3 k-points): 39 s on 4 vCPUs (AMD EPYC).", "r²SCAN+SOC single point with band energies, 5 runs (10 atoms, 196 k-points): from 44 s (bands at 13 k-points) to 4.5 min (bands at 177 k-points) on 16 vCPUs, summing to 8.2 min.", "BoltzTraP2, band interpolation and Boltzmann transport, 4 runs (10 atoms, 26 bands): from 36 s (151 irreducible k-points) to 48 s (263 irreducible k-points) on 4 vCPUs (AMD EPYC), summing to 2.8 min.", "Together these used 2.8 vCPU-hours."]}}